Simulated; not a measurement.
{"formula": "Ge3N4", "space_group": "P6_3/m", "property": "relaxed structure and ground state", "method": {"name": "LDA", "program": "dft", "in_general": "The crystal is relaxed with density functional theory in a plane-wave PAW code, using LDA, the local density approximation, with spin. DFT starts from a learned potential's guess (PET-MAD or PET-OMat) where that lies near the starting structure, and from the starting structure too where the guess goes far. A few collinear magnetic orders are tried wherever a moment survives, and the relaxation keeps the starting symmetry unless such an order lowers it. All this is at 0 K, for perfectly ordered crystals, without zero-point energy, spin–orbit coupling, a Hubbard U or long-range dispersion forces.", "caveats": ["Its PAW files were made for PBE, and in tests two programs' LDA formation energies typically differed by 0.01 eV per atom, and by 0.02 in oxides."]}, "structure": {"cell": {"a": 7.992, "c": 3.059}, "sites": [["Ge", "6h", 0.1693, 0.4066, 0.25], ["N", "2c", "1/3", "2/3", 0.25], ["N", "6h", 0.3306, 0.305, 0.25]], "relaxed_in": "LDA", "starting_structure": "a calculated one from the Materials Project", "before_relaxation": {"space_group": "P6_3/m", "cell": {"a": 8.051, "c": 3.084}, "sites": [["Ge", "6h", 0.1709, 0.4063, 0.25], ["N", "2c", "1/3", "2/3", 0.25], ["N", "6h", 0.3304, 0.3031, 0.25]]}}, "values": {"volume_Å3_per_atom": 12.09, "density_g_per_cm3": 5.38, "formation_energy_eV_per_atom": -0.34, "band_gap_eV": 2.37, "least_direct_gap_eV": 2.37, "magnetic_order": "none"}, "notes_on_the_results": {"notes": ["Relaxed Ge₃N₄: space group P6_3/m, 14 atoms in the primitive cell, 12.09 Å³ per atom, 5.38 g/cm³", "Neighbours: Ge has 4 N (1 at 1.82, 2 at 1.83 and 1 at 1.84 Å) [GeN₄ tetrahedron, angles 104 to 114°]. N1 has 3 Ge at 1.82 Å. N2 has 3 Ge (2 at 1.83 and 1 at 1.84 Å). The shortest Ge–Ge distance is 3.06 Å.", "Formation energy: −0.340 eV per atom, from Ge (space group Fd-3m) and N₂ molecules.", "Magnetism: no moments survive from a start with parallel spins.", "Band gap (LDA): 2.37 eV, direct, at Γ."]}, "run_times": {"this_calculation": ["LDA single point, 2 runs (14 atoms): 5 s (72 k-points, spin-polarised) and 5 s (300 k-points) on 4 vCPUs (AMD EPYC).", "LDA relaxation (14 atoms, 72 k-points, 5 steps): 6 s on 4 vCPUs (AMD EPYC).", "LDA single point with band energies, 2 runs (14 atoms, 72 k-points): 3 s (bands at 3 k-points) and 7 s (bands at 64 k-points) on 4 vCPUs (AMD EPYC).", "Together these used 1.7 vCPU-minutes."]}}